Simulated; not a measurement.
{"material": "amorphous SiO₂/largely crystalline HfO₂ with an oxide layer of 50% Ce and 50% Gd, at 10.9×10¹⁴ cations/cm²", "family": "thinner and thicker dipole layers between amorphous silica and largely crystalline hafnia", "design": {"dopant": "Ce", "codopant": "Gd", "share": 50, "cations": 12}, "added_cations_1e14_per_cm2": {"Ce": 5.44, "Gd": 5.44}, "method": "Learned potentials made this structure. NEP89 quenched the two films, and PET-MAD relaxed them, and then, with every mass set to 25 u, melted the middle of the stack at 5000 K, held it at 3200 K for 4.5 ps, cooled it to 1400 K in 9 ps and then to 100 K, and relaxed it. r²SCAN in VASP at 420 eV (PAW, Γ point, dipole correction) then relaxed it for up to 12 steps, towards 0.12 eV/Å. Atoms tagged 0 stayed where the potentials put them, and those tagged 2 moved as one body. A threshold shift is the vacuum step of a blank, which is the same stack with a layer of HfO₂, less this stack's. The learned potential is poor for open 4f shells, so it melted Y in place of Gd, and only the DFT relaxation tells the two apart. There Gd is trivalent, with its 4f electrons held in the core, so their levels are left out of the gap. Our DFT code has no PAW file of Eu, Gd or Yb with 4f in the core, so VASP calculated these cells. The undoped ones are our DFT code's. The blank's layer has as many cations as this one. What HSE06 adds to the blank is taken from a blank with eight. No cell was tested for whether bonds still join the silica to the hafnia.", "check_against_measurements": "At this dose the method failed its check. With La, Al and Y, mean shifts from the blank were 0.37 V off, where predicting no shift gives 0.29, though the three came out in the measured order. From the stack with no layer, which wasn't the check's zero, they were 0.20 V off. The measured values were interpolated or scaled from other doses, and the other elements and quantities are unchecked at this one. No measured shift was compared for Ce. Measured with Gd alone, in other stacks: about −0.35 V from a cap of unknown dose, though +0.11 V without the gate's silicon overlayer (Caraveo-Frescas et al., Applied Physics Letters, 2012).", "limits": "There is no silicon channel, gate metal or fixed charge, and the layer was put at the interface by hand. The potentials have no explicit long-range electrostatics. PET-MAD's energies favour large dipoles more than r²SCAN's do, so it probably exaggerates differences between layers. The slab's free faces can set its gap. The melt's height is fixed by an assumed volume for each oxide, which the added thickness mostly repeats.", "note": "This is one small glass. Its step scatters from glass to glass by 0.6 to 1.2 V, depending on the layer, so only the mean of many is a prediction. A state's shares are of its weight inside VASP's PAW spheres, and another division would give other shares.", "zero_of_the_shifts": "The blank only adds HfO₂ to HfO₂, which should shift nothing, yet its vacuum step lies 0.41 ± 0.05 V from that of the stack with no layer, for an unknown cause. So the zero of these shifts is unsure by about that much, and those from the blank were mostly more negative than the measured ones.", "threshold_shift_of_all_cells_V": {"mean": -0.702, "standard_error": 0.07, "cells": 125, "mean_from_the_stack_with_no_layer": -0.285}, "r2SCAN": {"vacuum_step_hafnia_less_silica_eV": -1.445, "slab_gap_eV": 1.193, "highest_filled_state_shares": {"Si": 0.0, "O": 0.94, "Hf": 0.0, "Gd": 0.03, "Ce": 0.02}, "lowest_empty_state_shares": {"Si": 0.0, "O": 0.02, "Hf": 0.0, "Gd": 0.0, "Ce": 0.98}, "threshold_shift_V": -0.059, "largest_force_left_eV_per_angstrom": 0.133, "dopants": {"Ce": {"effective_coordination_number": 5.17, "oxygen_bond_angstrom": 2.239, "share_of_its_oxygens_on_Si": 0.56, "share_of_its_oxygens_on_Hf": 0.15}, "Gd": {"effective_coordination_number": 5.43, "oxygen_bond_angstrom": 2.3, "share_of_its_oxygens_on_Si": 0.52, "share_of_its_oxygens_on_Hf": 0.33}}, "Si_O_Si_bridges": 38, "oxygens_on_one_Si": 20, "O_O_bonds": 0}, "structure_from_the_learned_potentials": {"cell_angstrom": [10.5, 10.5, 31.0], "elements": "Si O Si O O O O O O Si O O Si O O O Si O O O Si O O O Si O O O O O Si O Si Si Si Si Si Si O O O O O Si Si O O O Si O O Si O Si Si O O Si O Si O O O O Si O O O O O Si O O Hf O O O O O O O O Hf Hf O Hf O O Hf O O O O O O O O O Hf Hf Hf Hf Hf Hf Hf O Hf O O O O O Hf Hf Hf Hf O O O Hf O O O Hf O O O Hf O O O O O Hf Hf O O O O Hf O Hf O O Gd Ce Gd O Ce Gd O Ce O Gd O O Gd O Ce O Gd O O O O O O O O O Ce O Ce O O O O", "tags": "001010011000010001111111000001010000111000110110110101100110010001101110211221221112112121212112221212111221111211212211222211222212122112121221111111111111111111111111111111111", "positions_angstrom": [[4.132, 8.754, 6.004], [2.688, 8.373, 5.303], [2.918, 5.397, 16.995], [7.721, 10.191, 6.366], [6.558, 8.952, 14.149], [3.812, 10.216, 6.612], [1.936, 1.716, 6.123], [4.597, 1.906, 10.301], [3.006, 10.335, 10.317], [5.612, 3.394, 6.716], [0.353, 2.418, 8.213], [10.269, 0.332, 6.719], [8.254, 7.881, 8.54], [9.415, 2.922, 10.393], [8.756, 3.938, 7.975], [3.432, 5.638, 8.423], [9.342, 2.672, 8.806], [2.179, 6.395, 12.584], [4.76, 9.11, 11.987], [6.88, 2.762, 10.594], [3.369, 9.074, 11.189], [4.157, 7.654, 14.074], [2.55, 9.788, 16.081], [1.441, 6.106, 9.984], [0.407, 1.832, 6.674], [3.043, 1.366, 8.392], [9.001, 9.326, 8.523], [4.945, 4.82, 6.293], [0.233, 7.231, 5.624], [2.18, 9.105, 12.35], [9.237, 6.753, 6.063], [3.349, 7.789, 10.155], [8.638, 3.799, 6.348], [2.546, 6.866, 9.048], [3.883, 5.871, 6.868], [1.753, 7.31, 6.15], [0.899, 6.269, 11.521], [0.505, 9.228, 12.257], [7.916, 5.098, 10.77], [9.83, 2.774, 5.847], [2.514, 5.866, 5.972], [5.71, 3.415, 8.321], [6.942, 1.341, 18.312], [1.75, 9.934, 17.564], [7.04, 8.724, 6.146], [4.795, 4.48, 10.643], [2.18, 6.722, 16.338], [8.46, 1.379, 8.328], [5.458, 3.226, 9.94], [2.018, 2.237, 10.853], [4.424, 7.41, 6.892], [7.629, 6.58, 11.378], [5.634, 8.903, 5.342], [5.051, 8.974, 13.613], [3.359, 0.534, 15.295], [9.16, 6.843, 7.686], [8.917, 5.226, 5.635], [3.118, 1.403, 9.99], [8.027, 7.509, 10.081], [3.354, 1.25, 6.824], [6.888, 8.104, 7.668], [0.054, 0.214, 11.867], [7.098, 3.296, 6.051], [4.581, 2.198, 6.312], [8.854, 0.055, 7.478], [0.084, 8.943, 13.819], [8.507, 3.291, 12.726], [1.863, 7.658, 7.77], [0.196, 7.804, 11.471], [6.13, 6.813, 11.823], [8.098, 3.582, 11.204], [8.114, 7.74, 5.4], [9.254, 1.601, 25.643], [9.738, 10.282, 21.577], [8.169, 5.083, 21.971], [6.445, 1.598, 25.693], [9.255, 5.103, 25.641], [8.536, 10.095, 19.948], [1.515, 3.349, 23.882], [4.01, 8.599, 25.644], [8.167, 8.588, 22.039], [0.215, 8.473, 21.784], [1.706, 8.408, 20.27], [0.049, 10.348, 25.27], [0.141, 3.163, 14.273], [6.923, 1.696, 20.43], [4.005, 1.606, 25.639], [2.91, 5.053, 22.046], [7.882, 1.6, 24.17], [5.741, 6.824, 19.942], [4.046, 6.848, 23.684], [3.586, 0.606, 19.878], [9.261, 8.601, 25.644], [5.48, 1.671, 21.94], [0.244, 1.594, 21.736], [4.002, 5.103, 25.645], [6.444, 5.099, 25.694], [4.04, 3.356, 23.684], [6.918, 5.121, 20.311], [5.299, 6.85, 25.27], [6.913, 8.534, 20.374], [2.634, 5.101, 24.168], [9.661, 3.308, 21.525], [9.557, 6.819, 21.523], [4.321, 3.374, 21.585], [6.765, 3.35, 23.881], [0.052, 6.85, 25.266], [4.827, 4.294, 13.818], [8.23, 6.898, 20.026], [8.233, 1.558, 21.982], [2.884, 1.598, 22.048], [9.291, 3.348, 23.687], [1.73, 5.021, 20.264], [1.772, 1.634, 20.219], [7.882, 5.1, 24.17], [4.348, 6.826, 21.573], [9.294, 10.348, 23.686], [1.195, 5.1, 25.691], [0.827, 10.281, 20.157], [4.375, 10.454, 21.626], [1.195, 1.599, 25.697], [6.451, 8.601, 25.696], [6.768, 10.349, 23.878], [5.294, 3.35, 25.268], [5.448, 5.122, 21.804], [1.862, 5.204, 18.209], [6.77, 6.851, 23.883], [5.302, 10.348, 25.268], [1.518, 10.35, 23.882], [4.045, 10.346, 23.687], [2.917, 8.74, 21.898], [9.295, 6.851, 23.684], [3.014, 3.388, 20.06], [2.637, 8.601, 24.17], [2.631, 1.6, 24.171], [5.426, 8.566, 21.79], [2.96, 6.751, 20.16], [1.521, 6.852, 23.876], [0.409, 6.853, 19.746], [0.045, 3.348, 25.27], [0.511, 3.291, 19.892], [7.886, 8.6, 24.171], [1.201, 8.598, 25.693], [5.793, 3.354, 20.073], [4.391, 5.772, 12.239], [8.258, 3.139, 17.563], [4.958, 0.086, 18.216], [4.256, 10.29, 14.189], [0.46, 2.427, 12.27], [0.991, 2.621, 16.279], [2.723, 9.072, 18.551], [9.147, 4.797, 14.31], [2.754, 4.03, 16.117], [8.521, 8.025, 14.449], [6.488, 8.914, 18.196], [7.181, 3.394, 15.721], [0.015, 6.624, 17.298], [7.388, 6.186, 15.327], [1.954, 7.698, 14.44], [9.517, 1.509, 17.016], [8.728, 10.039, 17.789], [0.205, 5.101, 21.682], [1.704, 1.044, 17.902], [2.263, 1.558, 14.752], [0.14, 4.945, 12.058], [8.315, 3.3, 19.988], [8.523, 6.68, 12.749], [10.332, 6.562, 15.01], [7.256, 5.116, 18.22], [5.946, 10.388, 20.249], [6.589, 6.849, 17.132], [9.889, 4.422, 16.69], [5.029, 3.556, 15.569], [4.409, 1.246, 16.346], [4.538, 5.58, 17.004], [0.338, 9.138, 17.459], [8.591, 7.998, 16.799]]}, "structure_after_r2SCAN": {"cell_angstrom": [10.5, 10.5, 31.0], "elements": "Si O Si O O O O O O Si O O Si O O O Si O O O Si O O O Si O O O O O Si O Si Si Si Si Si Si O O O O O Si Si O O O Si O O Si O Si Si O O Si O Si O O O O Si O O O O O Si O O Hf O O O O O O O O Hf Hf O Hf O O Hf O O O O O O O O O Hf Hf Hf Hf Hf Hf Hf O Hf O O O O O Hf Hf Hf Hf O O O Hf O O O Hf O O O Hf O O O O O Hf Hf O O O O Hf O Hf O O Gd Ce Gd O Ce Gd O Ce O Gd O O Gd O Ce O Gd O O O O O O O O O Ce O Ce O O O O", "tags": "001010011000010001111111000001010000111000110110110101100110010001101110211221221112112121212112221212111221111211212211222211222212122112121221111111111111111111111111111111111", "positions_angstrom": [[4.132, 8.754, 6.004], [2.688, 8.373, 5.303], [3.242, 5.366, 16.786], [7.721, 10.191, 6.366], [6.737, 8.906, 14.021], [3.812, 10.216, 6.612], [1.936, 1.716, 6.123], [4.684, 1.843, 10.276], [3.042, 10.33, 10.301], [5.612, 3.394, 6.716], [0.353, 2.418, 8.213], [10.269, 0.332, 6.719], [8.254, 7.881, 8.54], [9.463, 2.91, 10.39], [8.756, 3.938, 7.975], [3.432, 5.638, 8.423], [9.342, 2.672, 8.806], [2.259, 6.378, 12.586], [4.909, 9.093, 11.846], [6.934, 2.731, 10.591], [3.479, 9.066, 11.13], [4.292, 7.685, 13.967], [2.873, 9.76, 15.9], [1.452, 6.117, 10.001], [0.407, 1.832, 6.674], [3.043, 1.366, 8.392], [9.001, 9.326, 8.523], [4.945, 4.82, 6.293], [0.233, 7.231, 5.624], [2.332, 9.087, 12.339], [9.237, 6.753, 6.063], [3.395, 7.776, 10.125], [8.638, 3.799, 6.348], [2.546, 6.866, 9.048], [3.883, 5.871, 6.868], [1.753, 7.31, 6.15], [0.966, 6.277, 11.549], [0.664, 9.263, 12.25], [7.968, 5.058, 10.795], [9.83, 2.774, 5.847], [2.514, 5.866, 5.972], [5.71, 3.415, 8.321], [7.367, 1.216, 18.11], [2.129, 9.858, 17.411], [7.04, 8.724, 6.146], [4.846, 4.445, 10.606], [2.466, 6.746, 16.334], [8.46, 1.379, 8.328], [5.513, 3.187, 9.922], [2.136, 2.275, 10.843], [4.424, 7.41, 6.892], [7.721, 6.555, 11.369], [5.634, 8.903, 5.342], [5.238, 8.953, 13.46], [3.648, 0.533, 15.134], [9.16, 6.843, 7.686], [8.917, 5.226, 5.635], [3.188, 1.392, 9.972], [8.086, 7.486, 10.08], [3.354, 1.25, 6.824], [6.888, 8.104, 7.668], [0.216, 0.219, 11.775], [7.098, 3.296, 6.051], [4.581, 2.198, 6.312], [8.854, 0.055, 7.478], [0.256, 9.076, 13.827], [8.602, 3.237, 12.726], [1.863, 7.658, 7.77], [0.298, 7.82, 11.537], [6.24, 6.826, 11.849], [8.148, 3.539, 11.219], [8.114, 7.74, 5.4], [9.791, 1.464, 25.406], [10.248, 10.154, 21.366], [8.689, 4.957, 21.748], [6.982, 1.462, 25.456], [9.792, 4.966, 25.403], [8.984, 10.023, 19.768], [2.052, 3.213, 23.644], [4.547, 8.462, 25.407], [8.682, 8.452, 21.806], [0.716, 8.331, 21.552], [2.195, 8.271, 20.068], [0.586, 10.211, 25.032], [0.325, 3.103, 14.193], [7.414, 1.541, 20.253], [4.542, 1.469, 25.402], [3.428, 4.924, 21.803], [8.42, 1.464, 23.933], [6.237, 6.69, 19.73], [4.583, 6.712, 23.447], [4.046, 0.46, 19.696], [9.798, 8.465, 25.406], [5.986, 1.532, 21.722], [0.743, 1.463, 21.53], [4.539, 4.966, 25.407], [6.981, 4.962, 25.457], [4.577, 3.22, 23.447], [7.4, 4.973, 20.148], [5.836, 6.713, 25.032], [7.394, 8.411, 20.196], [3.171, 4.964, 23.931], [10.161, 3.175, 21.307], [10.061, 6.684, 21.297], [4.82, 3.23, 21.364], [7.302, 3.213, 23.643], [0.589, 6.713, 25.028], [5.212, 4.258, 13.627], [8.723, 6.77, 19.788], [8.746, 1.429, 21.766], [3.404, 1.468, 21.834], [9.828, 3.212, 23.449], [2.223, 4.869, 20.048], [2.245, 1.506, 20.037], [8.419, 4.964, 23.932], [4.828, 6.685, 21.338], [9.831, 10.212, 23.448], [1.733, 4.964, 25.454], [1.312, 10.143, 19.963], [4.873, 10.317, 21.421], [1.732, 1.462, 25.46], [6.988, 8.465, 25.458], [7.306, 10.212, 23.64], [5.832, 3.214, 25.03], [5.946, 4.992, 21.587], [2.247, 4.893, 17.978], [7.307, 6.714, 23.646], [5.839, 10.212, 25.031], [2.055, 10.214, 23.644], [4.582, 10.21, 23.449], [3.432, 8.586, 21.66], [9.832, 6.715, 23.446], [3.502, 3.237, 19.853], [3.174, 8.464, 23.932], [3.168, 1.464, 23.933], [5.928, 8.413, 21.582], [3.443, 6.608, 19.906], [2.058, 6.715, 23.638], [0.904, 6.723, 19.537], [0.582, 3.212, 25.033], [0.996, 3.148, 19.701], [8.424, 8.464, 23.934], [1.739, 8.462, 25.455], [6.291, 3.211, 19.876], [4.482, 5.756, 12.194], [8.594, 3.036, 17.395], [5.351, -0.014, 18.021], [4.527, 10.332, 13.996], [0.543, 2.418, 12.21], [1.356, 2.672, 16.203], [3.151, 8.981, 18.335], [9.33, 4.791, 14.236], [3.089, 4.149, 15.7], [8.731, 8.053, 14.349], [6.856, 8.782, 18.028], [7.456, 3.335, 15.571], [0.257, 6.552, 17.23], [7.72, 6.114, 15.217], [2.099, 7.708, 14.41], [9.919, 1.467, 16.836], [9.112, 9.99, 17.598], [0.709, 4.972, 21.45], [2.108, 0.967, 17.768], [2.546, 1.569, 14.636], [0.208, 4.941, 12.073], [8.789, 3.165, 19.784], [8.673, 6.643, 12.697], [10.656, 6.577, 14.857], [7.629, 4.988, 18.062], [6.426, 10.25, 20.061], [6.91, 6.738, 17.097], [10.17, 4.403, 16.543], [5.333, 3.495, 15.386], [4.715, 1.244, 16.178], [4.864, 5.517, 16.88], [0.718, 9.062, 17.305], [8.914, 7.892, 16.683]]}, "run_times": ["melt and quench of 2 cells with the learned potential PET-MAD, 64 runs (177 atoms): 2,506 to 5,642 s each on 4 vCPUs (AMD EPYC, Intel Xeon).", "r²SCAN relaxation in VASP, 128 runs (177 atoms): 2,319 to 20,330 s each on 16 vCPUs (AMD EPYC, Intel Xeon).", "HSE06 single point in VASP, 4 runs (177 atoms): 1,984 to 5,320 s each on 16 vCPUs (AMD EPYC)."]}